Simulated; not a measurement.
{"step": "Al(CH3O)Cl* → Al(CH3O)* + Cl*", "face": "D0₂₃-ZrAl₃(110)", "about": "Part of a network of reactions for the thermal atomic layer deposition of ZrAl3 on itself. The slab was cut from the crystal at rev-vdW-DF2's lattice (a = 4.007, c = 17.296 Å), and is 8.6 Å thick, with its lowest 57% of atoms held and Al outermost. In rev-vdW-DF2 it had the lowest surface energy of 26 endings of 5 low-index faces that aren't polar, each in its smallest cell, at chemical potentials midway between those of the film's equilibria with its two neighbouring solids. In rev-vdW-DF2's tests of this slab with Cl, CO and an adatom, a finer k-mesh than the energies' moved an energy of adsorption by up to 0.03 eV (1.9%), a wider cell (where the site was the same) by 0.01 eV (0.7%), and more held layers by 0.05 eV (3.6%), where the percentages are of those energies' mean size. The film is taken to be this form of the crystal, though it may grow in another, or be amorphous.", "method": "Plane-wave PAW DFT in our DFT code. rev-vdW-DF2 made the structures and vibrations, from starts that learned potentials proposed, and r²SCAN+rVV10, optB88-vdW and RPBE are single points on those structures. optB88-vdW is close kin to rev-vdW-DF2, so their agreement shows little, and RPBE has no dispersion, so it binds large fragments too weakly. A star marks what is adsorbed. Each fragment is alone in its cell on a clean face, where a film that grows is crowded and rough. Energies are electronic, with no zero-point energy unless they say so. The slab is Al66Zr18, with its lowest 48 atoms held, in a cell of 1.47 nm² by 27.5 Å, with a dipole correction. Its k-mesh is 2×2 shifted for structures and 3×3 shifted for energies, which are extrapolated from a Gaussian smearing of 0.2 eV. Each energy had a search for lower electronic states. rev-vdW-DF2's also tested for a magnet, and the other methods have spin only where it found one. Wavenumbers are with the slab held still, so by the reduced mass the stretch of a bond to one of its atoms is too low, by up to about half where that atom is much the lighter. Reactants and products are each at their lowest found, and apart, from runs that aren't among those timed here. Atoms count as bonded within 1.22 times the sum of their covalent radii plus 0.1 Å, and hollows of different stacking aren't told apart.", "search": "The learned potential PET-MAD began 18 scans and 40 guesses with the bonds half made, and refined the lowest, which it also tried at 24 other places. Another learned potential climbed from 32 copies of the lowest tops. DFT tried 4 of the lowest paths, and a lower one may exist. Moves between sites and conformers are taken to be faster than the step. One calculator jumped between all these structures, which is the likely cause of any warning on its trajectory's energy.", "known_errors": ["Against 15 barriers of small molecules on Ru, Rh, Ir and NiAl, derived from measurements (three are those of functionals that match molecular beams, one of them RPBE), the mean absolute error was 0.41 eV (46% of the mean size) in rev-vdW-DF2, 0.50 (55%) in r²SCAN+rVV10, 0.35 (39%) in optB88-vdW and 0.16 (18%) in RPBE. On average rev-vdW-DF2 put the 7 from the gas 0.56 eV (77%) too low, the 5 splittings on the surface 0.29 eV (31%) too low and the 3 recombinations 0.28 eV (22%) too high. In rev-vdW-DF2, 29 differences between them of over 0.2 eV (0.87 on average) were 58% off, and 86% had the right sign. So rev-vdW-DF2 missed our pass mark (0.2 eV and 25%, with differences under 50% off and 85% right in sign). RPBE met it. Trends between faces are barely tested. No measured case had a halogen, a precursor or a large ligand, or was on Mo or a silicide.", "In all 26 whole reactions that were checked against tabulated enthalpies (of metal halides, carbonyls and RuO₄), all four methods put the way from the gaseous precursor to the film too far uphill, by a mean 1.6 to 1.9 eV a molecule (47% to 57% of the mean size). Their spread doesn't show this error, and how it's shared among the steps is unknown.", "A random 162 steps were searched again on PET-MAD alone, about three times as hard and from another seed. In rev-vdW-DF2 its top was over 0.1 eV lower (about 14% of a typical barrier) in 24, and that much higher in 11. Only 10 of the lower ones were converged saddles that lead to the products, and those were at most 0.5 eV lower.", "As a test of the program alone, VASP made r²SCAN+rVV10 single points on the same structures for 1099 steps of smaller fragments without spin. Its barriers differed from our DFT code's by a mean 0.004 eV (0.6% of their mean size), and by at most 0.03."], "outcome": "The top is a saddle that was converged on DFT's forces, with a negative curvature along its mode. DFT relaxations from its two sides gave the structures before and after it. Those could stop at 0.05 eV/Å, so either may be a shelf and no true minimum.", "top_above_the_reactants_eV": {"rev-vdW-DF2": 0.66, "r²SCAN+rVV10": 0.79, "optB88-vdW": 0.67, "RPBE": 0.73, "range": "0.13 eV, 18% of their mean size (0.13 eV without RPBE)"}, "reaction_energy_eV": {"rev-vdW-DF2": 0.49, "r²SCAN+rVV10": 0.5, "optB88-vdW": 0.52, "RPBE": 0.55, "range": "0.06 eV, 12% of their mean size (0.03 eV without RPBE)", "signs": "agree"}, "rates": {"about": "By transition-state theory, at kT/h over the highest in free energy of the top and the two sides, with no tunnelling, diffusion or count of equivalent paths. Where two fragments meet, a constant is per site, and is to be multiplied by both coverages. The adsorbate's atoms vibrate harmonically on a rigid slab, with imaginary modes and those under 50 cm⁻¹ raised to that, which understates the entropy of what is loosely bound.", "°C": [200, 300, 400], "forward": {"rev-vdW-DF2_zero_point_change_to_the_top_eV": -0.02, "rev-vdW-DF2_prefactor_over_the_top_at_300_°C_per_s": "2.3e+12", "log10_rate_constant_per_s": {"rev-vdW-DF2": [5.5, 6.7, 7.6], "r²SCAN+rVV10": [4.2, 5.6, 6.6], "optB88-vdW": [5.4, 6.6, 7.5], "RPBE": [4.8, 6.2, 7.1], "range": [1.3, 1.1, 1.0], "range_without_RPBE": [1.3, 1.1, 1.0]}}, "backward": {"rev-vdW-DF2_zero_point_change_to_the_top_eV": -0.01, "rev-vdW-DF2_prefactor_over_the_top_at_300_°C_per_s": "5.9e+12", "log10_rate_constant_per_s": {"rev-vdW-DF2": [10.9, 11.3, 11.5], "r²SCAN+rVV10": [9.8, 10.3, 10.7], "optB88-vdW": [11.2, 11.5, 11.7], "RPBE": [10.9, 11.3, 11.5], "range": [1.4, 1.2, 1.0], "range_without_RPBE": [1.4, 1.2, 1.0]}}}, "in_rev-vdW-DF2": {"apart": {"Al(CH3O)Cl*": "Al to 4 Al and 1 Zr; O to 1 Al", "Al(CH3O)*": "Al to 4 Al and 1 Zr; O to 1 Al", "Cl*": "Cl to 2 Al"}, "along_the_path": {"before": {"eV_against_the_top_on_the_structures_mesh": -0.7, "parting_Al1–Cl7_Å": 2.15, "bonded": "Al to 4 Al and 1 Zr; O to 1 Al"}, "top": {"eV_against_the_top_on_the_structures_mesh": 0.0, "parting_Al1–Cl7_Å": 3.34, "bonded": "Al to 4 Al and 1 Zr; O to 1 Al; Cl to 1 Al"}, "after": {"eV_against_the_top_on_the_structures_mesh": -0.19, "parting_Al1–Cl7_Å": 4.27, "bonded": "Al to 4 Al and 1 Zr; O to 1 Al; Cl to 2 Al"}}, "at_the_top": {"bonds_to_the_slab_Å": {"Al1–Al(s)": [2.59, 2.71, 3.1, 3.14], "Al1–Zr(s)": [2.72], "O6–Al(s)": [1.97], "Cl7–Al(s)": [2.23]}, "own_bonds_Å": {"C2–H3": 1.1, "C2–H4": 1.1, "C2–H5": 1.1, "Al1–O6": 1.83, "C2–O6": 1.45}, "bader_charge_e": -1.34, "bader_charges_e": {"Al1": 0.45, "C2": 0.45, "H3": 0.03, "H4": 0.02, "H5": 0.03, "O6": -1.47, "Cl7": -0.84}, "work_function_eV": {"clean": 4.21, "with_it": 4.13}, "d_band_centre_of_the_bonded_atoms_when_clean_eV": 1.24, "largest_move_of_a_slab_atom_Å": 0.28, "wavenumbers_cm-1": "47i 58 60 77 93 131 189 207 222 260 307 520 982 1127 1147 1417 1437 1443 2929 3005 3031", "structure_Å": "Al1 0.00 0.00 1.08; C2 2.44 -0.26 2.79; H3 1.89 -0.36 3.73; H4 2.76 0.79 2.65; H5 3.32 -0.91 2.81; O6 1.59 -0.67 1.70; Cl7 -3.05 -0.58 2.30; Zr(s) -0.52 -0.52 -1.54; Al(s) 1.48 1.50 -1.25; Al(s) -1.10 2.16 0.17; Al(s) -2.95 0.01 0.14; Al(s) 2.16 -1.07 -0.15"}}, "run_times": ["a search for a fragment's poses with the learned potential PET-MAD (91 atoms): 673 s on 16 vCPUs (Intel Xeon).", "a search for a step's saddles with the learned potential PET-MAD (91 atoms): 886 s on 16 vCPUs (Intel Xeon).", "rev-vdW-DF2 search for a saddle and its ends in our DFT code, with the learned potential PET-MAD choosing the steps, 2 runs (91 atoms): 555 to 913 s each on 16 vCPUs (AMD EPYC, Intel Xeon).", "rev-vdW-DF2 relaxation of a slab in our DFT code (84 atoms): 34 s on 16 vCPUs (Intel Xeon).", "rev-vdW-DF2 single point on a slab in our DFT code, with a search for lower electronic states, 3 runs (84 to 91 atoms): 20 to 592 s each on 16 vCPUs (AMD EPYC, Intel Xeon).", "r²SCAN+rVV10 single point on a slab in our DFT code, with a search for lower electronic states, 2 runs (84 to 91 atoms): 112 to 156 s each on 16 vCPUs (AMD EPYC).", "optB88-vdW single point on a slab in our DFT code, with a search for lower electronic states, 2 runs (84 to 91 atoms): 62 to 71 s each on 16 vCPUs (AMD EPYC).", "RPBE single point on a slab in our DFT code, with a search for lower electronic states, 2 runs (84 to 91 atoms): 30 to 49 s each on 16 vCPUs (AMD EPYC, Intel Xeon).", "searches for saddles and their ends with a learned potential, and not DFT (91 atoms): 30 s on one shared H100.", "rev-vdW-DF2 force constants of an adsorbate by finite differences in our DFT code, 2 runs (91 atoms): 188 to 709 s each on 16 vCPUs (AMD EPYC, Intel Xeon)."]}